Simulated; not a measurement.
{"formula": "CoGaCrO4", "space_group": "P4_122", "property": "electric field gradients and quadrupole couplings", "method": {"name": "r²SCAN+U (U = 2.3 eV on Co and 1 eV on Cr)", "program": "dft", "known_error": "In our tests on 74 crystals, none a known magnet or with a U, 83 quadrupole couplings lay typically 10% from the measured ones, but small ones can be far off, and in four salts with nearly degenerate d orbitals Fe's Mössbauer splittings were mostly 1.6 to 3 times too large."}, "notes": ["The gradients are for atoms at rest. Vzz is the tensor's principal value of largest size. A coupling is the size of eQVzz/h, for the isotope's tabulated quadrupole moment Q (Stone, IAEA, INDC(NDS)-0833, 2021). A site's number counts its element's sites in the structure's order.", "The gradients are those of the magnetic state, whose order, uneven filling of the orbitals or slight distortion can give a site a gradient or an asymmetry that the structure's symmetry forbids. Where it makes a site's atoms differ, the largest is given. An NQR line leaves out the hyperfine field of that order, which would split it.", "The remaining notes are on the crystal's structure and ground state.", "In our tests on oxides, the gap in r²SCAN with a U missed measured ones by 0.5 eV on average, and was about as often too wide as too narrow.", "r²SCAN+U can choose the wrong magnetic order, or give one to a crystal that really has none."], "caution": "Some of these results are doubtful; see the notes after them.", "values": {"sites": {"Co": {"Vzz_1e21_V_per_m2": -11.3, "asymmetry": 0.36, "isotope": "59Co", "quadrupole_coupling_size_MHz": 114, "highest_NQR_line_MHz": 24.2}, "Ga": {"Vzz_1e21_V_per_m2": -1.83, "asymmetry": 0.94, "Vzz_axis": "at 35° to its shortest bond (to O)", "isotope": "69Ga", "quadrupole_coupling_size_MHz": 7.55, "highest_NQR_line_MHz": 4.29}, "Cr": {"Vzz_1e21_V_per_m2": 0.66, "asymmetry": 0.27, "isotope": "53Cr", "quadrupole_coupling_size_MHz": 2.38, "highest_NQR_line_MHz": 1.2}, "O1": {"Vzz_1e21_V_per_m2": 6.58, "asymmetry": 0.33, "isotope": "17O", "quadrupole_coupling_size_MHz": 4.07, "highest_NQR_line_MHz": 1.2}, "O2": {"Vzz_1e21_V_per_m2": 5.91, "asymmetry": 0.5, "isotope": "17O", "quadrupole_coupling_size_MHz": 3.66, "highest_NQR_line_MHz": 1.05}}}, "structure": {"cell": {"a": 5.899, "c": 8.262}, "sites": [["Co", "4a", 0, 0.246, 0], ["Ga", "4c", 0.2532, 0.2532, 0.375], ["Cr", "4b", 0.5, 0.2486, 0], ["O", "8d", 0.0099, 0.2624, 0.7488], ["O", "8d", 0.2615, 0.4901, 0.9908]], "relaxed_in": "r²SCAN+U (U = 2.3 eV on Co and 1 eV on Cr)", "starting_structure": "a calculated one from the Open Quantum Materials Database"}, "ground_state": {"method": "r²SCAN+U", "program": "dft", "energy_above_hull_meV_per_atom": 19, "magnetic_order": "antiferromagnetic"}, "notes_on_the_results": {"notes": ["By Löwdin's projections, Ga's p orbital along the axis of Vzz holds 0.44 electrons, and the two across it 0.43 each on average. These counts move charge from anions to cations, so they compare only between sites with like neighbours, and to about 0.03 electron. In our tests an imbalance of under 0.2 electron followed the gradient poorly.", "Where the asymmetry is near 1, Vzz's sign and axis say little.", "The remaining notes are on the crystal's structure and ground state.", "The electrons with a U may settle in several states, and this is the lowest that a search found in this cell."]}, "run_times": {"this_property": ["r²SCAN+U single point with electric field gradients (28 atoms, 150 k-points, spin-polarised): 86 s on 16 vCPUs (AMD EPYC).", "r²SCAN+U single point (28 atoms, 150 k-points, spin-polarised): 97 s on 16 vCPUs (AMD EPYC).", "Together these used 49 vCPU-minutes."]}}